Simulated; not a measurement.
{"material": "Fm-3m ZrB₁₂(110) on Pm-3m RuAl(110)", "family": "joints between two conductors", "design": {"substrate": "RuAl", "film": "ZrB12", "fit": 1}, "method": "One abrupt interface between two stoichiometric slabs in vacuum, at 0 K, with the film strained to the substrate. Indices are on the axes of each space group's standard setting. Each crystal was relaxed beforehand in r²SCAN+rVV10 in VASP. The learned potential PET-MAD ranked its faces and endings, and with D3 chose the arrangement, and but for magnetic metals and some other magnets set the film's thinning and inner displacements and each slab's far face, which DFT holds as they are. r²SCAN+rVV10 in our DFT code (PAW, 480 eV, dipole correction) relaxed up to 6 Å on each side of the interface, and the same atoms of each slab alone, for up to three pairs of endings. The values are those of the pair with the highest work of separation less the cost of its two cuts, which is the potential's less what the bare slabs gain in DFT.", "check_against_measurements": {"summary": "The works were compared with published values for 30 pairs. The 6 pairs of solid elements, whose values rest on estimated surface energies, were 0.27 J/m² off (root mean square), but the 24 of a metal on a carbide, nitride or boride, mostly measured as liquid drops and then raised by 28% (the median by which the solid metals' calculated surface energies exceed their liquids' measured surface tensions), were 1.3 J/m² too high on average, and their differences hardly beat predicting none (1.15 against 1.26 J/m²). The work functions of 41 faces, nearly all of elements, were 0.31 eV off, and 0.11 eV too low on average. Works between other compounds, and the distance, are unchecked. About a fifth of the library was added after this comparison: most of its magnets, ordered alloys and semimetals, every crystal of over 24 atoms, and those with Pr, Nd or a noble gas.", "properties": {"work of separation": {"bar": "missed, with an error in a change of 1.18 J/m², against a bar of 0.45 and 1.44 for predicting no change", "least_change_taken_as_resolved": "1.45 J/m²"}, "contact potential": {"bar": "missed, with an error in a change of 0.41 eV, against a bar of 0.30 and 0.82 for predicting no change", "least_change_taken_as_resolved": "0.45 eV"}}}, "warnings": ["Nothing tests how far the two crystals would react in time, or whether this interface could be grown. Other faces, endings or oxygen contents can give very different values."], "caution": "Some of these results are doubtful; see the notes after them.", "substrate": {"formula": "RuAl", "space_group": "Pm-3m", "lattice_lengths_A": [2.979, 2.979, 2.979], "face": "(110)", "cells_in_the_ending": 1, "outer_planes_before_relaxing": "RuAl, RuAl at 2.1 Å", "on_the_relaxed_bare_face": "each element's outermost atom lies at a depth of 0.0 Å for Ru and 0.0 Å for Al", "bare_work_function_eV": 4.83}, "film": {"formula": "ZrB12", "space_group": "Fm-3m", "lattice_lengths_A": [7.388, 7.388, 7.388], "face": "(110)", "cells_in_the_ending": 1, "outer_planes_before_relaxing": "B₅, ZrB₂ at 0.9 Å, B₅ at 1.8 Å, B₅ at 2.6 Å", "on_the_relaxed_bare_face": "each element's outermost atom lies at a depth of 0.0 Å for B and 1.7 Å for Zr", "note": "The lattice lengths are the unstrained crystal's, and the bare levels the strained film's.", "bare_work_function_eV": 4.52}, "fit": "1 cell of ZrB₁₂(110) on 3 of RuAl(110), with [1-10] along [1-11], in 37.6 Å² and 88 atoms; the film is strained by −1.2% and −1.2% in the plane and +0.4% along its normal", "values": {"work_of_separation_J_per_m2": 5.11, "shortest_distance_across_A": 2.07, "contact_potential_eV": -0.31}, "standard_errors": {}, "definitions": {"work_of_separation_J_per_m2": "The energy to part the interface into two relaxed slabs, with the film still strained.", "shortest_distance_across_A": "The shortest distance between an atom of the substrate and one of the film.", "contact_potential_eV": "The film's work function less the substrate's, on the bare faces that join."}, "search": ["the learned potential PET-MAD, with D3's dispersion, relaxed 30 placings of 3 pairs of endings, and has a work of separation of 5.35 J/m² for this one", "RuAl ends, before relaxing and in one cell of its face, in RuAl, RuAl at 2.1 Å", "ZrB₁₂ ends, before relaxing and in one cell of its face, in B₅, ZrB₂ at 0.9 Å, B₅ at 1.8 Å, B₅ at 2.6 Å"], "other_endings": ["in the same DFT with ZrB₁₂ ending in B₅, B₅ at 0.9 Å, ZrB₂ at 1.8 Å, B₅ at 2.6 Å, which ranks 0.27 J/m² behind: contact potential +0.40 eV and work of separation 4.58 J/m², with a bare work function of 5.24 eV for ZrB₁₂ and B–Ru nearest across (its joined cell's furthest atom, of B, moved 0.55 Å)", "in the same DFT with ZrB₁₂ ending in ZrB₂, B₅ at 0.9 Å, B₅ at 1.7 Å, ZrB₂ at 2.6 Å, which ranks 0.71 J/m² behind: contact potential −0.77 eV and work of separation 4.29 J/m², with a bare work function of 4.06 eV for ZrB₁₂ and B–Ru nearest across (its joined cell's furthest atom, of Zr, moved 0.48 Å)"], "bonding": "shortest distance across 2.07 Å (B–Ru, the film's atom first); contacts within 1.17 times their covalent radii and 0.7 Å of both atoms' shortest: B–Ru 29.2 per nm² at 2.07–2.65 Å, B–Al 15.9 per nm² at 2.19–2.37 Å", "structure": {"cell_A": [[2.979, 4.212, 0.0], [-5.957, 4.212, 0.0], [0.0, 0.0, 35.84]], "symbols": "Ru Al Ru Al Ru Al Ru Al Ru Al Ru Al Ru Al Ru Al Ru Al Ru Al Ru Al Ru Al Ru Al Ru Al Ru Al Ru Al Ru Al Ru Al B B B B B Zr B B B B B B B B B B B B Zr B B B B B B B B B B B B Zr B B B B B B B B B B B B Zr B B B B B B B", "substrate_atoms": 36, "positions_from_the_learned_potential_A": [[-2.98, 6.32, 6.92], [-1.49, 4.21, 6.95], [-2.98, 4.21, 9.02], [-1.49, 6.31, 8.99], [-2.98, 6.32, 11.09], [-1.49, 4.21, 11.11], [-2.98, 4.21, 13.2], [-1.48, 6.32, 13.2], [-2.98, 6.32, 15.31], [-1.48, 4.22, 15.27], [-2.97, 4.24, 17.59], [-1.43, 6.39, 17.25], [0.0, 2.1, 6.92], [-4.46, 4.21, 6.95], [-2.98, 8.42, 9.02], [-4.47, 6.31, 8.99], [0.0, 2.1, 11.09], [-4.47, 4.21, 11.11], [2.98, 4.21, 13.2], [1.48, 2.1, 13.2], [-0.02, 2.11, 15.32], [-4.48, 4.22, 15.26], [-2.99, 8.36, 17.6], [1.42, 2.11, 17.27], [0.0, 6.32, 6.92], [1.49, 4.21, 6.95], [0.0, 4.21, 9.02], [-1.49, 2.1, 8.99], [0.0, 6.32, 11.09], [1.49, 4.21, 11.11], [0.0, 4.22, 13.2], [-1.49, 2.11, 13.19], [-2.96, 2.12, 15.32], [1.49, 4.21, 15.3], [-0.02, 4.2, 17.57], [-1.5, 2.05, 17.35], [-4.79, 4.38, 28.92], [0.96, 5.36, 28.51], [-2.4, 2.69, 28.91], [2.56, 4.24, 28.51], [-3.15, 4.17, 28.68], [-1.34, 6.74, 27.35], [-0.27, 1.92, 28.12], [0.81, 3.46, 28.13], [-2.83, 4.64, 27.01], [0.26, 4.66, 26.94], [0.16, 0.55, 26.86], [2.13, 3.34, 26.94], [-1.72, 1.88, 26.86], [-1.26, 4.66, 26.1], [-4.33, 4.69, 26.01], [-3.33, 6.12, 26.1], [-2.28, 3.24, 26.01], [1.69, 4.7, 25.9], [0.16, 2.54, 25.04], [-1.8, 6.08, 25.11], [-3.81, 3.24, 25.12], [1.67, 4.67, 24.26], [-4.32, 4.66, 24.23], [-1.28, 4.65, 24.27], [-2.31, 3.23, 24.23], [-3.33, 6.1, 24.27], [0.2, 0.42, 23.38], [0.13, 4.66, 23.37], [-1.84, 1.87, 23.39], [2.16, 3.22, 23.39], [-2.78, 4.69, 23.34], [-1.31, 6.82, 22.64], [-0.32, 1.85, 22.53], [0.64, 3.21, 22.54], [-2.75, 4.72, 21.65], [0.15, 4.6, 21.57], [0.21, 0.42, 21.62], [2.12, 3.24, 21.61], [-1.85, 1.85, 21.64], [-1.27, 4.61, 20.64], [-4.27, 4.66, 20.77], [-3.3, 6.14, 20.72], [-2.3, 3.23, 20.81], [1.66, 4.67, 20.68], [0.18, 2.45, 20.16], [-1.71, 6.24, 19.98], [-3.65, 3.34, 19.67], [1.51, 4.53, 18.99], [-4.38, 4.84, 19.06], [-1.39, 5.03, 18.92], [-1.85, 3.4, 19.18], [-3.05, 6.21, 18.9]], "relaxed_positions_A": [[-2.98, 6.32, 6.92], [-1.49, 4.21, 6.95], [-2.98, 4.21, 9.02], [-1.49, 6.31, 8.99], [-2.98, 6.32, 11.09], [-1.49, 4.21, 11.11], [-2.98, 4.22, 13.21], [-1.49, 6.32, 13.21], [-2.97, 6.32, 15.34], [-1.48, 4.23, 15.29], [-2.98, 4.25, 17.61], [-1.41, 6.38, 17.29], [0.0, 2.1, 6.92], [-4.46, 4.21, 6.95], [-2.98, 8.42, 9.02], [-4.47, 6.31, 8.99], [0.0, 2.1, 11.09], [-4.47, 4.21, 11.11], [2.98, 4.22, 13.21], [1.5, 2.11, 13.21], [-0.02, 2.11, 15.33], [-4.47, 4.23, 15.29], [-2.97, 8.38, 17.61], [1.42, 2.12, 17.29], [0.0, 6.32, 6.92], [1.49, 4.21, 6.95], [0.0, 4.21, 9.02], [-1.49, 2.1, 8.99], [0.0, 6.32, 11.09], [1.49, 4.21, 11.11], [0.01, 4.22, 13.21], [-1.49, 2.12, 13.2], [-2.95, 2.13, 15.33], [1.5, 4.21, 15.33], [-0.01, 4.2, 17.54], [-1.49, 2.04, 17.38], [-4.8, 4.36, 28.94], [0.95, 5.34, 28.53], [-2.42, 2.67, 28.93], [2.55, 4.22, 28.53], [-3.16, 4.15, 28.7], [-1.35, 6.72, 27.37], [-0.29, 1.9, 28.13], [0.8, 3.44, 28.14], [-2.84, 4.62, 27.02], [0.25, 4.64, 26.95], [0.15, 0.53, 26.88], [2.12, 3.32, 26.95], [-1.73, 1.86, 26.88], [-1.27, 4.64, 26.11], [-4.34, 4.67, 26.03], [-3.34, 6.1, 26.11], [-2.29, 3.22, 26.03], [1.67, 4.68, 25.92], [0.15, 2.52, 25.05], [-1.82, 6.06, 25.13], [-3.82, 3.22, 25.13], [1.65, 4.65, 24.27], [-4.33, 4.64, 24.24], [-1.29, 4.63, 24.28], [-2.32, 3.21, 24.24], [-3.34, 6.08, 24.28], [0.2, 0.4, 23.39], [0.12, 4.63, 23.4], [-1.85, 1.86, 23.41], [2.15, 3.2, 23.41], [-2.8, 4.67, 23.35], [-1.3, 6.82, 22.65], [-0.33, 1.84, 22.55], [0.63, 3.2, 22.55], [-2.8, 4.68, 21.66], [0.13, 4.61, 21.62], [0.19, 0.42, 21.62], [2.12, 3.22, 21.61], [-1.85, 1.85, 21.65], [-1.29, 4.63, 20.7], [-4.3, 4.66, 20.78], [-3.29, 6.12, 20.71], [-2.29, 3.22, 20.82], [1.63, 4.64, 20.7], [0.12, 2.43, 20.15], [-1.69, 6.23, 19.96], [-3.65, 3.34, 19.68], [1.48, 4.55, 19.02], [-4.37, 4.86, 19.07], [-1.33, 4.97, 18.95], [-1.91, 3.35, 19.18], [-3.04, 6.22, 18.9]], "largest_force_eV_per_A": 0.066}, "notes_on_the_results": {"warnings": ["Alone, the slab of ZrB₁₂ has rearranged, moving an atom of B by 1.8 Å. Its bare levels are that slab's, and the work is measured against it."]}, "run_times": ["structure search with the learned potential PET-MAD and D3 (88 atoms): 256 s on 16 vCPUs (AMD EPYC).", "r²SCAN+rVV10 relaxation of a slab in our DFT code, 7 runs (36 to 88 atoms): 27 to 215 s each on 16 vCPUs (AMD EPYC, Intel Xeon).", "r²SCAN+rVV10 single point of a slab in our DFT code, 7 runs (36 to 88 atoms): 24 to 132 s each on 16 vCPUs (AMD EPYC, Intel Xeon)."]}